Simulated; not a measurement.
{"formula": "Ni3GaTe2", "space_group": "P6_3/mmc", "property": "band gap", "method": {"name": "HSE06, without phonons or spin–orbit coupling", "program": "dft", "known_error": "In our tests HSE06 closed several narrow gaps, of up to 0.3 eV, and an optical one of 0.75 eV. A zero can also be false where the real crystal has a lower symmetry."}, "notes": ["The calculation keeps the crystal's symmetry, so it could miss a gap that needs orbitals or charges to order, or atoms to pair."], "values": {"band_gap_eV": 0.0, "band_gap_with_spin_orbit_eV": null}, "structure": {"cell": {"a": 3.935, "c": 16.152}, "sites": [["Ni", "2c", "1/3", "2/3", 0.25], ["Ni", "4e", 0, 0, 0.1695], ["Ga", "2d", "1/3", "2/3", 0.75], ["Te", "4f", "1/3", "2/3", 0.0953]], "relaxed_in": "r²SCAN+rVV10", "starting_structure": "a calculated one from the Open Quantum Materials Database"}, "ground_state": {"method": "r²SCAN+rVV10", "program": "dft", "energy_above_hull_meV_per_atom": 0, "band_gap_eV": 0.0, "band_gap_with_spin_orbit_eV": 0.0, "magnetic_order": "none"}, "notes_on_the_results": {"notes": ["HSE06 with spin–orbit coupling wasn't run, since so plain a metal would have no gap with it either."]}, "run_times": {"this_property": ["HSE06 single point with band energies (12 atoms, 98 k-points, bands at 8 k-points): 2.0 min on 16 vCPUs (AMD EPYC).", "HSE06 single point (12 atoms, 98 k-points): 33 s on 16 vCPUs (AMD EPYC).", "Together these used 41 vCPU-minutes."]}}